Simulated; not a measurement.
{"formula": "NiPt4Al", "space_group": "Cmmm", "property": "magnetic moments under pressure", "method": {"name": "r²SCAN, from cells of slightly less and more volume with the shape and atoms relaxed, at 0 K", "program": "dft", "known_error": "In our tests of r²SCAN on three strongly magnetic metals, the net moment's fall with pressure was within 12% of the measured one in two of them, but three times too small in YFe₂, and in 29 crystals whose d ln m/d ln V was 1 or more, another meta-GGA found no magnetic order in half, and typically differed by a factor of two in the rest."}, "notes": ["The values leave out spin–orbit coupling.", "The remaining notes are on the crystal's structure and ground state.", "r²SCAN can give a metal moments that are too large, or that the real one lacks, and can choose the wrong order."], "structure": {"cell": {"a": 3.903, "b": 11.191, "c": 3.886}, "sites": [["Ni", "2a", 0, 0, 0], ["Pt", "4i", 0, 0.343, 0], ["Pt", "4j", 0, 0.1544, 0.5], ["Al", "2c", 0.5, 0, 0.5]], "relaxed_in": "r²SCAN", "starting_structure": "a guess, made by putting other elements into another crystal's structure, and relaxing or resizing it with learned potentials"}, "values": {"log_moment_slope_with_log_volume": 0.89, "hydrostatic_bulk_modulus_GPa": 238}, "ground_state": {"method": "r²SCAN", "program": "dft", "energy_above_hull_meV_per_atom": 0, "magnetic_order": "ferromagnetic"}, "notes_on_the_results": {"notes": ["With 2% less and more volume (steps of 0.02 in ln V), and the shape and atoms relaxed, in the same magnetic order, the pressure changes by +5.01 and −4.52 GPa, which is a bulk modulus of 238 GPa. Each 1% of volume changes a by 0.30%, b by 0.39% and c by 0.31%.", "The integral of the spin density's size, which is 0.27 μB per atom, changes by −1.91% when squeezed and by +1.66% when stretched, so d ln m/d ln V is 0.89. The net moment changes by −0.023 and +0.019 μB per formula unit."]}, "run_times": {"this_property": ["r²SCAN relaxation in a fixed cell, 6 runs (6 atoms, 972 k-points, spin-polarised): from 21 s to 51 s (both of those: 3 steps) on 16 vCPUs (Intel Xeon), summing to 3.0 min."]}}